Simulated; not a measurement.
{"formula": "Bi2Ga4O9", "space_group": "Pbam", "property": "band gap", "method": {"name": "HSE06, without phonons or spin–orbit coupling, but for the values that name the coupling", "program": "dft", "known_error": "In our tests on 56 compounds of Tl, Pb or Bi, HSE06 without spin–orbit coupling missed the measured gap by 0.5 eV on average, and was usually too wide."}, "notes": ["HSE06's band edges were sought on its k-mesh, at points where the ground state's bands lie at or near their edges, and where its own levels pointed to a narrower gap. So a place that symmetry doesn't fix is usually taken from those bands, and is only rough.", "The change that spin–orbit coupling makes to the gap is from HSE06 made self-consistent with it.", "In our tests on 16 gaps under 4 eV, HSE06 with the coupling was 0.2 eV narrower than measured on average, and it can be 1 eV narrower in an ionic crystal.", "Coordinates of k are in the reciprocal axes of the conventional cell."], "caution": "The crystal's structure or ground state is in some doubt; see the notes after the results.", "structure": {"cell": {"a": 7.965, "b": 8.309, "c": 5.906}, "sites": [["Bi", "4g", 0.1748, 0.3297, 0], ["Ga", "4e", 0, 0, 0.2582], ["Ga", "4h", 0.1493, 0.6632, 0.5], ["O", "2d", 0, 0.5, 0.5], ["O", "4g", 0.1473, 0.0685, 0], ["O", "4h", 0.1321, 0.0927, 0.5], ["O", "8i", 0.1301, 0.7929, 0.2433]], "relaxed_in": "r²SCAN", "starting_structure": "a measured one from the Crystallography Open Database"}, "values": {"band_gap_eV": 4.25, "gap_type": "indirect", "valence_top_at": "near k = (0, 0.22, 0)", "conduction_bottom_at": "zone-boundary point k = (0, 0, 0.5)", "least_direct_gap_eV": 4.28, "least_direct_gap_at": "zone-boundary point k = (0, 0, 0.5)", "band_gap_with_spin_orbit_eV": 4.08, "least_direct_gap_with_spin_orbit_eV": 4.13}, "measured": ["Measured: band gap 2.75 eV (powder)."], "ground_state": {"method": "r²SCAN", "program": "dft", "energy_above_hull_meV_per_atom": 0, "band_gap_eV": 3.43, "band_gap_with_spin_orbit_eV": 3.27, "magnetic_order": "none"}, "notes_on_the_results": {"notes": ["The remaining notes are on the crystal's structure and ground state.", "The ground state's band edges weren't searched for again with spin–orbit coupling, so its gap with that may be too wide."]}, "run_times": {"this_property": ["HSE06 single point with band energies, 2 runs (30 atoms, bands at 2 k-points): 72 s (16 k-points) and 86 s (12 k-points) on 16 vCPUs.", "HSE06+SOC single point with band energies (30 atoms, 12 k-points, bands at 2 k-points): 3.9 min on 32 vCPUs (AMD EPYC).", "Together these used 2.8 vCPU-hours."]}}